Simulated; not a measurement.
{"formula": "Sr2Ag3Ga5", "space_group": "Ibam", "property": "orbital make-up of the electronic states", "method": {"name": "r²SCAN, with Löwdin's projections of the states", "program": "our DFT code", "known_error": "In our tests on 61 crystals, our DFT code and VASP agreed within 0.05 eV on a centre and 1 point on a share nine times in ten, but another choice of orbitals often changes a share by 10 to 60% of itself, and typically moves a centre by 0.1 eV, or by 0.3 for an early metal's d and 0.7 for a metal's p."}, "notes": ["Our DFT code projects the states on free atoms' orbitals, made orthogonal by Löwdin's method, and our own script averages over energy, so counts and shares are approximate.", "A shell's centre is the mean energy of the middle 80% of its filled states, over all its element's atoms, and its marks are the means around their 10% and 90% points. Its count includes its share of the bonds, so a formally empty shell has one too.", "Energies are from the Fermi level, and states are counted down to −12 eV, or −17 for Ga 4s and Ga 4p. A shell may have gaps between its marks, so its centre is a mean and needn't be a level. Weight in a distant band can pull a mark far out, and the centre too.", "Densities of states are of both spins, and are converged to about 5%, except beside narrow peaks and in dips. Those at the Fermi level are averaged over about 0.1 eV, so beside a steep edge they take in its tail.", "The rest of the states lies in shells that aren't named, such as most elements' outer s, or in no orbital, as between the atoms. Most metals' empty p shells aren't projected on, so their neighbours' counts and shares take in part of that weight.", "The empty d shell of Sr is projected on for the shares, and not for the counts.", "The d shell of Sr is wide enough to take in part of the neighbours' states, so its weight at the Fermi level can be too high."], "values": {"filled_shells": {"Ag 4d": {"electrons_per_atom": 9.7, "centre_eV": -5.28, "lower_mark_eV": -6.0, "upper_mark_eV": -4.3}, "Ga 4s": {"electrons_per_atom": 1.3, "centre_eV": -6.21, "lower_mark_eV": -9.0, "upper_mark_eV": -1.9}, "Ga 4p": {"electrons_per_atom": 2.5, "centre_eV": -2.64, "lower_mark_eV": -6.8, "upper_mark_eV": -0.4}}, "states_at_the_fermi_level_per_eV_per_atom": 0.38, "mean_states_per_eV_per_atom_in_ranges_from_the_fermi_level": {"−1.5 to 0 eV": 0.44, "−0.3 to 0 eV": 0.41, "0 to 0.3 eV": 0.39, "0 to 1.5 eV": 0.33}, "shares_at_the_fermi_level_percent": {"Ga 4p": 58, "Sr 4d": 23, "Ga 4s": 6, "Ag 4d": 5, "the rest": 8}, "states_at_the_fermi_level_per_eV_per_atom_of_its_element": {"Sr 4d": 0.43, "Ag 4d": 0.066, "Ga 4s": 0.043, "Ga 4p": 0.44}}, "structure": {"cell": {"a": 10.973, "b": 12.568, "c": 6.247}, "sites": [["Sr", "8j", 0.2452, 0.3747, 0], ["Ag", "4a", 0, 0, 0.25], ["Ag", "8j", 0.1264, 0.6287, 0], ["Ga", "4b", 0.5, 0, 0.25], ["Ga", "8g", 0, 0.2399, 0.25], ["Ga", "8j", 0.1362, 0.1253, 0]], "relaxed_in": "r²SCAN", "starting_structure": "a calculated one from the Alexandria database"}, "ground_state": {"method": "r²SCAN", "program": "our DFT code", "energy_above_hull_meV_per_atom": 27, "magnetic_order": "none"}, "notes_on_the_results": {"notes": ["Within 1.5 eV of the Fermi level the density of states, per eV and atom and averaged over about 0.1 eV, is highest (0.49) at −1.10 eV. It stays above half of that from −2.33 to +1.48 eV, which reaches beyond those 1.5 eV. Within 1.5 eV of the Fermi level it is lowest (0.23) at the upper end of that range."]}, "run_times": {"this_property": ["Our DFT code, r²SCAN single point with density of states, 2 runs (20 atoms, 7×7×7 k-mesh, 12×12×12 k-mesh for the density of states): 2.2 to 2.9 min each on 16 vCPUs (AMD EPYC).", "Of these, the runs added for the analysis of the shells (methods run: r²SCAN) used 35 vCPU-minutes.", "Of these, the runs added for the analysis of the Fermi level (methods run: r²SCAN) used 46 vCPU-minutes.", "A calculation may also rest on runs that weren't added for it."]}}